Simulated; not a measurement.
{"formula": "FeCu2Zn", "space_group": "P4mm", "property": "plasma frequency and Fermi velocity", "method": {"name": "r²SCAN", "program": "The DFT code and BoltzTraP2 26.3.1", "known_error": "In our tests on 28 metals, its plasma frequencies missed the measured ones by 13% in the median and were mostly too high, most of all in the magnets Fe and FeSn, at 1.7 and 2.6 times the measured."}, "notes": ["BoltzTraP2 interpolated the bands from 371 irreducible k-points. The sums over the Fermi surface are at 300 K, without spin–orbit coupling. The plasma frequency is Drude's, unscreened. All electrons are taken to have one mean free path λ, which isn't calculated. Correlations that make electrons heavier are left out.", "These are the figures of the magnetic order that is given, and can change much with that order.", "The remaining notes are on the crystal's structure and ground state.", "r²SCAN puts the magnetic metals Cr, Fe and Co too low in energy beside many of their compounds, so one that has been made can seem unstable, most of all where that element is among its competing phases.", "r²SCAN can give a metal moments that are too large, or that the real one lacks, and can choose the wrong order."], "structure": {"cell": {"a": 2.565, "c": 7.326}, "sites": [["Fe", "1a", 0, 0, 0], ["Cu", "1a", 0, 0, 0.4893], ["Cu", "1b", 0.5, 0.5, 0.2481], ["Zn", "1b", 0.5, 0.5, 0.7411]], "relaxed_in": "r²SCAN", "starting_structure": "a calculated one from the Alexandria database"}, "values": {"plasma_frequency_eV": 6.69, "rms_fermi_velocity_1e5_m_per_s": 7.53, "resistivity_times_mean_free_path_1e-16_ohm_m2": 9.38, "lowest_plasma_frequency_eV": 6.67, "highest_plasma_frequency_eV": 6.71, "resistivity_times_mean_free_path_along_best_axis_1e-16_ohm_m2": 8.88, "resistivity_times_mean_free_path_along_worst_axis_1e-16_ohm_m2": 10.6, "spin_polarisation_of_current_percent": 51}, "ground_state": {"method": "r²SCAN", "program": "dft", "energy_above_hull_meV_per_atom": 80, "magnetic_order": "ferromagnetic"}, "notes_on_the_results": {"notes": ["The plasma frequency is 6.67 eV in the ab plane and 6.71 along c, with a root mean square of 6.69.", "The resistivity times λ is 8.88 × 10⁻¹⁶ Ω m² in the ab plane and 10.6 along c, with a harmonic mean of 9.38.", "The mean plasma frequency is 5.80 eV for the majority spin and 3.32 eV for the minority spin, which add in squares. In these sums the two spins have 0.14 and 0.22 states per eV and atom, with root-mean-square velocities of 10.4 and 4.81 × 10⁵ m/s. With one relaxation time, the current's spin polarisation is 51%, in favour of the majority spin."]}, "run_times": {"this_property": ["r²SCAN single point with band energies, 3 runs (4 atoms, 4,332 k-points, spin-polarised): from 17 s (bands at 371 k-points) to 23 s (bands at 164 k-points) on 16 vCPUs (Intel Xeon), summing to 61 s.", "BoltzTraP2, band interpolation and Boltzmann transport, 2 runs (4 atoms, 9 bands): 17 s (371 irreducible k-points) and 22 s (164 irreducible k-points) on 4 vCPUs (AMD EPYC).", "Together these used 19 vCPU-minutes."]}}